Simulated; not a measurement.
{"formula": "TiCl4", "space_group": "P2_1/c", "property": "relaxed structure and ground state", "method": {"name": "rVV10", "program": "VASP 6.6.1", "in_general": "The crystal is relaxed with density functional theory in VASP, a plane-wave PAW code, using rVV10, a nonlocal van der Waals functional, with spin. DFT starts from a learned potential's guess (PET-MAD or PET-OMat) where that lies near the starting structure, and from the starting structure too where the guess goes far. A few collinear magnetic orders are tried wherever a moment survives, and the relaxation keeps the starting symmetry unless such an order lowers it. All this is at 0 K, for perfectly ordered crystals, without zero-point energy, spin–orbit coupling or a Hubbard U. VASP gives the energies, forces and stresses, and our own optimiser moves the atoms and the cell, with the stress corrected for the finite cutoff."}, "values": {"volume_Å3_per_atom": 28.3, "density_g_per_cm3": 2.23, "formation_energy_eV_per_atom": -1.775, "band_gap_eV": 3.1, "least_direct_gap_eV": 3.14, "magnetic_order": "none"}, "structure": {"cell": {"a": 9.52, "b": 6.379, "c": 9.532, "beta": 102.12}, "sites": [["Ti", "4e", 0.2501, 0.079, 0.37], ["Cl", "4e", 0.0651, 0.0772, 0.1887], ["Cl", "4e", 0.1907, 0.5827, 0.052], ["Cl", "4e", 0.3123, 0.0963, 0.9283], ["Cl", "4e", 0.4289, 0.5856, 0.8052]], "relaxed_in": "rVV10", "starting_structure": "a measured one from the Crystallography Open Database", "before_relaxation": {"space_group": "P2_1/c", "cell": {"a": 9.67, "b": 6.474, "c": 9.682, "beta": 102.17}, "sites": [["Ti", "4e", 0.2491, 0.0767, 0.3667], ["Cl", "4e", 0.0686, 0.0749, 0.1911], ["Cl", "4e", 0.1932, 0.5797, 0.0447], ["Cl", "4e", 0.3102, 0.1077, 0.9235], ["Cl", "4e", 0.4228, 0.5833, 0.8043]]}}, "measured": ["Measured at 150 K: a = 9.670 Å, b = 6.474 Å, c = 9.682 Å and β = 102.17° (Dawson et al., Acta Crystallographica E, 2002; COD 2201249). The relaxed volume is 4.5% smaller. In the measured cell, the relaxed fractional coordinates put every atom within 0.09 Å of its measured place."], "notes_on_the_results": {"notes": ["Relaxed TiCl₄: space group P2_1/c, 20 atoms in the primitive cell, 28.30 Å³ per atom, 2.23 g/cm³", "Neighbours: Ti has 4 Cl (3 at 2.19 and 1 at 2.20 Å) [TiCl₄ tetrahedron]. Cl1 has 1 Ti at 2.19 Å. Cl2 has 1 Ti at 2.19 Å. Cl3 has 1 Ti at 2.19 Å. Cl4 has 1 Ti at 2.20 Å.", "The strongest bonds, judged by their lengths, form separate TiCl₄ groups, and the shortest contact between those is Cl–Cl at 3.63 Å.", "Formation energy: −1.775 eV per atom, from hcp Ti (space group P6_3/mmc) and Cl₂ molecules.", "Magnetism: no moments survive from a start with parallel spins.", "Band gap (rVV10): 3.10 eV, indirect, from a point near k = (0.37, 0, 0.22) to the zone-boundary point k = (0, 0.5, 0.5). The least direct gap is 3.14 eV, at a point near k = (0, 0.43, 0). Here k is in the reciprocal axes of the conventional cell."]}, "run_times": {"this_calculation": ["VASP, rVV10 single point (20 atoms, 12 k-points, spin-polarised, light settings): 98 s on 32 vCPUs (AMD EPYC).", "The learned potential PET-OMat, finite-difference Hessian to precondition DFT's relaxation, 2 runs (20 atoms): 9 to 12 s each on 4 vCPUs (AMD EPYC).", "VASP, rVV10 relaxation, 2 runs (20 atoms): 7.9 min (12 k-points, 7 steps) and 8.0 min (40 k-points, 3 steps) on 32 vCPUs (Intel Xeon).", "VASP, rVV10 single point with band energies (20 atoms, 18 k-points, bands at 120 k-points): 8.9 min on 32 vCPUs (Intel Xeon).", "Together these used 14 vCPU-hours."]}}